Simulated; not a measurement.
{"formula": "Ba2ZnGa2", "space_group": "C2/m", "property": "optical response and colour of a metal", "method": {"name": "r²SCAN", "program": "dft", "known_error": "In our tests on 21 metals, its reflectance near 633 nm missed the measured one by 4 percentage points in the median, but by 19 to 28 in copper, TiN and AuAl₂, and in an earlier test by 38 in VN."}, "notes": ["The spectrum is that of independent particles, without local fields or spin–orbit coupling. The free electrons' damping isn't calculated, but taken as 0.1 eV. The transitions between bands are smeared by 0.1 eV, and their lifetimes, which would smooth peaks and dips, are left out.", "A reflectance is a flat surface's at normal incidence, and the colour is that of its mirror reflection in daylight. They and ε are means over polarisations. The film is free-standing and has that mean ε, and the sunlight is AM1.5G. The sphere is far smaller than the wavelength, and a value for a range is a mean over photon energy.", "The lowest plasmon is taken as the first energy at which ε₁ rises through zero with an ε₂ under 2, or under 5 if that zero is sharp. The strongest peak of energy loss can lie far higher. Over 8 eV ε₁ often grazes zero, so the plasmon can be many eV wide, and another zero could have counted. Its energy hasn't been tested against measurement."], "values": {"unscreened_plasma_energy_of_free_electrons_eV": 2.32, "least_unscreened_plasma_energy_over_polarisations_eV": 2.19, "polarisation_of_plasmon_and_onset": "in the direction in which the crystal conducts best", "lowest_plasmon_eV": 10.03, "interband_onset_eV": null, "reflectance_percent": {"450 nm": 53, "550 nm": 49, "633 nm": 47, "650 nm": 47}, "permittivity_at_633_nm": {"ε1": 3.9, "ε2": 16}, "interband_ε2": {"0.5 eV": 47, "0.75 eV": 34, "1 eV": 23, "1.25 eV": 21, "1.5 eV": 16, "2 eV": 16, "3 eV": 14, "5 eV": 4.3}, "colour_CIELAB": {"L*": 75, "a*": -1, "b*": -4, "C*": 4}, "sunlight_absorbed_by_an_opaque_piece_percent": 48, "daylight_through_a_10_nm_film_percent": 26, "width_of_hyperbolic_range_eV": 0.0, "absorption_of_a_small_sphere_in_water_um2_per_um3": {"400 to 700 nm": 15, "700 to 1350 nm": 6.6}, "mean_interband_ε2_from_800_to_2500_nm": 27}, "structure": {"cell": {"a": 11.198, "b": 5.164, "c": 11.252, "beta": 115.15}, "sites": [["Ba", "4i", 0.0908, 0, 0.3742], ["Ba", "4i", 0.3152, 0, 0.8339], ["Zn", "4i", 0.3611, 0, 0.1451], ["Ga", "4i", 0.0914, 0, 0.957], ["Ga", "4i", 0.4028, 0, 0.3937]], "relaxed_in": "r²SCAN", "starting_structure": "a calculated one from the Alexandria database"}, "ground_state": {"method": "r²SCAN", "program": "dft", "energy_above_hull_meV_per_atom": 50, "magnetic_order": "none"}, "notes_on_the_results": {"notes": ["The free electrons' plasma energy is 2.32 eV (2.6 at 21° from a, 2.2 at 46° from c and 2.2 along b). The plasmon is given for light polarised in the direction in which the crystal conducts best. That polarisation's ε₁ first rises through zero at 0.63 eV, but with an ε₂ of 29 that is too damped to count as a plasmon. The lowest zero that is sharp, or has little loss, is the plasmon at 10.03 eV.", "For light polarised in the direction in which the crystal conducts best, the ε₂ of the transitions between bands is already over 1 at 0.3 eV, the lowest energy that is looked at, so no onset is given. A clear window, in which it stays under 1 just above the plasmon, is looked for only where the plasmon lies under 5 eV.", "At 633 nm, depending on the polarisation, the reflectance runs from 45 to 49%, a contrast of 4 points.", "The absorption of a small sphere of it in water has no strong, clear peak between 0.5 and 5 eV, but rises to 124 μm² per μm³ by 5 eV. The sphere's plasmon needs ε₁ near −3.5 and a small ε₂.", "From 0.32 eV to 1.52 eV, ε₁ is negative for one polarisation and positive for another, and that is the widest of several such stretches. But to count as hyperbolic it has to be larger in size than ε₂ in both, and no such range is 0.05 eV wide. Within that stretch it comes nearest at 0.80 eV, where ε is −7.5 + 29i along b and 7.3 + 21i along a."]}, "run_times": {"this_property": ["r²SCAN single point with independent-particle optics (10 atoms, 240 k-points, 120-point k-mesh for the optics, 159 bands, k·p interpolation between the k-points): 35 s on 16 vCPUs (AMD EPYC)."]}}